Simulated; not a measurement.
{"formula": "Ca3Zr2O7", "space_group": "Cmcm", "property": "electric field gradients and quadrupole couplings", "method": {"name": "r²SCAN", "program": "dft", "known_error": "In our tests on 74 crystals, 83 quadrupole couplings of various elements lay typically 10% from the measured ones, and within 25% four times in five, though small ones can be far off."}, "notes": ["The gradients are for atoms at rest. Vzz is the tensor's principal value of largest size. A coupling is the size of eQVzz/h, for the isotope's tabulated quadrupole moment Q (Stone, IAEA, INDC(NDS)-0833, 2021). A site's number counts its element's sites in the structure's order.", "The remaining notes are on the crystal's structure and ground state.", "The gap in r²SCAN is typically 20 to 30% too narrow, by our tests."], "caution": "Some of these results are doubtful; see the notes after them.", "values": {"sites": {"Ca1": {"Vzz_1e21_V_per_m2": -2.86, "asymmetry": 0.55, "isotope": "43Ca", "quadrupole_coupling_size_MHz": 2.82, "highest_NQR_line_MHz": 0.585}, "Ca2": {"Vzz_1e21_V_per_m2": 3.85, "asymmetry": 0.86, "isotope": "43Ca", "quadrupole_coupling_size_MHz": 3.8, "highest_NQR_line_MHz": 0.748}, "Zr": {"Vzz_1e21_V_per_m2": 3.62, "asymmetry": 0.64, "isotope": "91Zr", "quadrupole_coupling_size_MHz": 15.4, "highest_NQR_line_MHz": 4.33}, "O1": {"Vzz_1e21_V_per_m2": 1.37, "asymmetry": 0.52, "Vzz_axis": "along c", "isotope": "17O", "quadrupole_coupling_size_MHz": 0.847, "highest_NQR_line_MHz": 0.242}, "O2": {"Vzz_1e21_V_per_m2": 1.58, "asymmetry": 0.69, "Vzz_axis": "at 81° to its shortest bond (to Zr)", "isotope": "17O", "quadrupole_coupling_size_MHz": 0.978, "highest_NQR_line_MHz": 0.272}, "O3": {"Vzz_1e21_V_per_m2": 1.81, "asymmetry": 0.61, "Vzz_axis": "at 81° to its shortest bond (to Zr)", "isotope": "17O", "quadrupole_coupling_size_MHz": 1.12, "highest_NQR_line_MHz": 0.317}, "O4": {"Vzz_1e21_V_per_m2": 2.43, "asymmetry": 0.17, "Vzz_axis": "along c", "isotope": "17O", "quadrupole_coupling_size_MHz": 1.51, "highest_NQR_line_MHz": 0.449}}}, "structure": {"cell": {"a": 19.847, "b": 5.753, "c": 5.738}, "sites": [["Ca", "4c", 0, 0.2217, 0.25], ["Ca", "8g", 0.1923, 0.2435, 0.25], ["Zr", "8g", 0.1014, 0.745, 0.25], ["O", "4c", 0, 0.6296, 0.25], ["O", "8e", 0.0763, 0, 0], ["O", "8e", 0.3726, 0, 0], ["O", "8g", 0.2008, 0.8529, 0.25]], "relaxed_in": "r²SCAN", "starting_structure": "a calculated one from the Materials Project"}, "ground_state": {"method": "r²SCAN", "program": "dft", "energy_above_hull_meV_per_atom": 61, "magnetic_order": "none"}, "notes_on_the_results": {"notes": ["By Löwdin's projections, O2's p orbital along the axis of Vzz holds 1.68 electrons, and the two across it 1.68 each on average; O3's p orbital along the axis of Vzz holds 1.67 electrons, and the two across it 1.68 each on average; O4's p orbital along the axis of Vzz holds 1.67 electrons, and the two across it 1.69 each on average. These counts move charge from anions to cations, so they compare only between sites with like neighbours, and to about 0.03 electron. In our tests an imbalance of under 0.2 electron followed the gradient poorly.", "Where the asymmetry is near 1, Vzz's sign and axis say little.", "The remaining notes are on the crystal's structure and ground state.", "Another structure of this formula, one built by analogy in space group Cmc2_1, lies 37 meV per atom below the crystal."]}, "run_times": {"this_property": ["r²SCAN single point with electric field gradients (24 atoms, 128 k-points): 8 s on 16 vCPUs (AMD EPYC).", "r²SCAN single point (24 atoms, 128 k-points): 14 s on 16 vCPUs (AMD EPYC).", "Together these used 5.9 vCPU-minutes."]}}